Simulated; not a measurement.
{"formula": "Y2GeS", "space_group": "I4_1/amd", "property": "plasma frequency and Fermi velocity", "method": {"name": "r²SCAN", "program": "The DFT code and BoltzTraP2 26.3.1", "known_error": "In our tests on 28 metals, its plasma frequencies missed the measured ones by 13% in the median and were mostly too high, most of all in the magnets Fe and FeSn, at 1.7 and 2.6 times the measured."}, "notes": ["BoltzTraP2 interpolated the bands from 5169 irreducible k-points. The sums over the Fermi surface are at 300 K, without spin–orbit coupling. The plasma frequency is Drude's, unscreened. All electrons are taken to have one mean free path λ, which isn't calculated. Correlations that make electrons heavier are left out."], "values": {"plasma_frequency_eV": 1.94, "rms_fermi_velocity_1e5_m_per_s": 5.12, "resistivity_times_mean_free_path_1e-16_ohm_m2": 69.6, "lowest_plasma_frequency_eV": 1.92, "highest_plasma_frequency_eV": 2.0, "resistivity_times_mean_free_path_along_best_axis_1e-16_ohm_m2": 65.5, "resistivity_times_mean_free_path_along_worst_axis_1e-16_ohm_m2": 71.9}, "structure": {"origin_choice": 2, "cell": {"a": 5.723, "c": 11.478}, "sites": [["Y", "8e", 0, 0.25, 0.125], ["Ge", "4a", 0, 0.75, 0.125], ["S", "4b", 0, 0.25, 0.375]], "relaxed_in": "r²SCAN", "starting_structure": "a calculated one from the Alexandria database"}, "ground_state": {"method": "r²SCAN", "program": "dft", "energy_above_hull_meV_per_atom": 0, "magnetic_order": "none"}, "notes_on_the_results": {"notes": ["The plasma frequency is 1.92 eV in the ab plane and 2.00 along c, with a root mean square of 1.94. On their own k-mesh, these sums have 0.13 states per eV and atom at the Fermi level.", "The resistivity times λ is 71.9 × 10⁻¹⁶ Ω m² in the ab plane and 65.5 along c, with a harmonic mean of 69.6."]}, "run_times": {"this_property": ["r²SCAN single point with band energies, 2 runs (8 atoms, 245 k-points): 11 s (bands at 46 k-points) and 15 s (bands at 105 k-points) on 4 vCPUs (AMD EPYC).", "r²SCAN single point with band energies, 11 runs (8 atoms, 245 k-points): from 12 s (bands at 320 k-points) to 39 s (bands at 1,723 k-points) on 16 vCPUs (AMD EPYC), summing to 3.9 min.", "BoltzTraP2, band interpolation and Boltzmann transport, 5 runs (8 atoms, 5 bands): from 3 s (46 irreducible k-points) to 20 s (1,881 irreducible k-points) on 4 vCPUs (AMD EPYC), summing to 37 s.", "BoltzTraP2, band interpolation and Boltzmann transport (8 atoms, 5 bands, 5,169 irreducible k-points): 2.2 min on 32 vCPUs (AMD EPYC).", "Together these used 2.3 vCPU-hours."]}}